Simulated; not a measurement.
{"formula": "HfTiO4", "space_group": "I4_1/a", "property": "Raman spectrum", "method": {"name": "harmonic modes at Γ, from force constants, Born charges and Raman tensors by perturbation theory in r²SCAN, with Placzek's formula for a powder's areas at 532 nm and 300 K, off resonance", "program": "The DFT code, with our own scripts for the modes, their symmetries and their areas", "known_error": "In our tests on 40 insulators, half of 110 measured Raman lines were met within 1.4%, and nine in ten within 7%; the line of largest area was the one that is measured strongest in 8 of 10 crystals (whose spectra we took from memory), and no efficiency was set against a measured one."}, "notes": ["Strongest means of largest area. Widths aren't calculated, and a narrow line may stand taller.", "Only a few kinds of bond are examined in naming a mode's motion, so it may also stretch others.", "Wavevectors q are in the reciprocal axes of the conventional cell.", "The values leave out spin–orbit coupling.", "The remaining notes are on the crystal's structure and ground state.", "In a wide-gap oxide of Ti, V, Nb, Ta, Mo or W, the gap in r²SCAN is typically 0 to 15% below the measured edge of absorption, by our tests."], "caution": "Some of these results are doubtful; see the notes after them.", "values": {"lines_allowed_by_symmetry": 13, "strongest_line_cm-1": 786, "strongest_line_percent_of_area": 23, "strongest_line_efficiency_1e-9_per_cm_per_sr": 350, "total_efficiency_1e-9_per_cm_per_sr": 1500, "lines": [{"frequency_cm-1": 129, "symmetry": "Eg", "area_percent_of_strongest": 11, "kinetic_energy_and_motion": "Hf 88%"}, {"frequency_cm-1": 135, "symmetry": "Bg", "area_percent_of_strongest": 29, "kinetic_energy_and_motion": "Hf 56%, Ti 29%, O 15%"}, {"frequency_cm-1": 219, "symmetry": "Bg", "area_percent_of_strongest": 42, "kinetic_energy_and_motion": "Hf 42%, O 37%, Ti 21%"}, {"frequency_cm-1": 241, "symmetry": "Ag", "area_percent_of_strongest": 51, "kinetic_energy_and_motion": "O 100%; turns TiO₄ groups"}, {"frequency_cm-1": 242, "symmetry": "Eg", "area_percent_of_strongest": 7, "kinetic_energy_and_motion": "O 46%, Ti 45%; shifts TiO₄ groups"}, {"frequency_cm-1": 339, "symmetry": "Ag", "area_percent_of_strongest": 90, "kinetic_energy_and_motion": "O 100%; bends TiO₄ groups"}, {"frequency_cm-1": 379, "symmetry": "Bg", "area_percent_of_strongest": 45, "kinetic_energy_and_motion": "O 69%, Ti 30%; bends TiO₄ groups"}, {"frequency_cm-1": 408, "symmetry": "Eg", "area_percent_of_strongest": 7, "kinetic_energy_and_motion": "O 68%, Ti 30%; bends TiO₄ groups"}, {"frequency_cm-1": 476, "symmetry": "Eg", "area_percent_of_strongest": 31, "kinetic_energy_and_motion": "O 97%; stretches Hf–O"}, {"frequency_cm-1": 530, "symmetry": "Bg", "area_percent_of_strongest": 3, "kinetic_energy_and_motion": "O 99%; bends TiO₄ groups"}, {"frequency_cm-1": 711, "symmetry": "Eg", "area_percent_of_strongest": 21, "kinetic_energy_and_motion": "O 87%; stretches Ti–O antisymmetrically"}, {"frequency_cm-1": 715, "symmetry": "Bg", "area_percent_of_strongest": "<1", "kinetic_energy_and_motion": "O 80%, Ti 20%; stretches Ti–O antisymmetrically"}, {"frequency_cm-1": 786, "symmetry": "Ag", "area_percent_of_strongest": 100, "kinetic_energy_and_motion": "O 100%; stretches Ti–O symmetrically"}], "optical_modes_by_where_symmetry_allows_them": {"Raman": "3Ag + 5Bg + 5Eg", "infrared": "4Au + 4Eu", "neither Raman nor infrared": "3Bu"}, "mean_electronic_permittivity": 5.32}, "structure": {"origin_choice": 2, "cell": {"a": 4.944, "c": 10.421}, "sites": [["Hf", "4a", 0, 0.25, 0.125], ["Ti", "4b", 0, 0.25, 0.625], ["O", "16f", 0.1862, 0.0172, 0.2885]], "relaxed_in": "r²SCAN", "starting_structure": "a calculated one from the Alexandria database"}, "ground_state": {"method": "r²SCAN", "program": "dft", "energy_above_hull_meV_per_atom": 19, "magnetic_order": "none"}, "notes_on_the_results": {"notes": ["The line at 339 cm⁻¹ is 90% as strong as the strongest, so a small error could make them change places.", "In the vibration at 786 cm⁻¹, with the largest move of an atom taken as 0.1 Å, the first-order changes of length include +0.10 Å for Ti–O (1.85 Å long) and −0.06 to −0.05 Å for Hf–O (2.13 to 2.25 Å long).", "Its harmonic spectrum, by frozen waves, has a mode of 34i cm⁻¹ at q = (1/2, 0, 1/2), so the crystal may distort at 0 K, and all of this is for the undistorted structure."]}, "run_times": {"this_property": ["r²SCAN DFPT Γ-point phonons, permittivity and Born charges with their ground state (12 atoms, 75 k-points, further k-points of its own for the field's response): 19 s on 16 vCPUs (AMD EPYC).", "r²SCAN DFPT Raman tensors and χ⁽²⁾ with their ground state (12 atoms, 4×4×4 k-mesh, further k-points of its own for the field's response): 30 s on 16 vCPUs (AMD EPYC).", "Together these used 13 vCPU-minutes."]}}